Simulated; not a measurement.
{"formula": "Bi2Te3", "space_group": "R3m", "property": "lattice thermal conductivity", "of": {"temperature_K": 600}, "method": {"name": "the phonons' Boltzmann equation with three-phonon, four-phonon and isotope scattering, and wave-like tunnelling between branches, on forces from r²SCAN+rVV10", "program": "The DFT code, phono3py 4.13 and FourPhonon 1.3, with our own scripts for the force constants", "known_error": "In our test of r²SCAN+rVV10 near 300 K on 14 crystals of layers or chains, and none of molecules, it was typically a factor of 1.4 from the measured value, and mostly too high."}, "notes": ["The conductivity is a mean over directions, for the perfect lattice as it is at 0 K, whether or not that survives to this temperature.", "The force constants were fitted to the forces in 166 randomly displaced supercells, with Born charges found by perturbation theory with r²SCAN.", "Across weak bonds the value is the least sure: in three layered crystals, other random supercells moved it by 11 to 24%, and the ratio of the best direction to the worst by up to 37%.", "The strongest bonds set the cubic forces' share, which says little of a loosely held atom.", "The carriers' medians are weighted by the heat that each mode carries, and that of the free path needn't be the product of the other two. These medians follow whichever modes still carry the heat, so more scattering can raise them.", "The carriers' speed along a direction is only its part that way, and the figures that name no direction are of the mean.", "Branches are counted from the lowest at each wavevector.", "The phonons' mesh has 2,601 wavevectors, and a listed mode's share of the heat is that of all its equivalent wavevectors together. The modes nearest Γ also stand for the longer waves that the mesh misses, so their shares, and those of the lowest frequencies, depend on the mesh.", "Tunnelling between branches is in the conductivity, and is left out of the shares of the heat and of the medians.", "The grains' walls are taken to scatter every phonon. The values by axis within one grain have the bulk crystal's tunnelling.", "An element's sites are numbered in the order in which the structure lists them.", "Wavevectors q are in the reciprocal axes of the conventional cell.", "The vibrations are calculated without spin–orbit coupling, which can shift them with such heavy atoms.", "The remaining notes are on the crystal's structure and ground state.", "The ground state's two gaps alone don't show whether spin–orbit coupling has inverted the bands.", "Without spin–orbit coupling, the gap in r²SCAN+rVV10 of a compound of Pb, Bi or Po can be far wider than the real one, as it is in PbTe and Bi₂Te₃.", "With spin–orbit coupling a gap in r²SCAN+rVV10 is usually too narrow, unless the bands are inverted, so it needn't be nearer the real one than the gap without."], "caution": "Some of these results are doubtful; see the notes after them.", "structure": {"cell": {"a": 4.371, "c": 32.132}, "sites": [["Bi", "3a", 0, 0, 0], ["Bi", "3a", 0, 0, 0.13], ["Te", "3a", 0, 0, 0.2799], ["Te", "3a", 0, 0, 0.5169], ["Te", "3a", 0, 0, 0.7318]], "relaxed_in": "r²SCAN+rVV10", "starting_structure": "a calculated one from the Alexandria database"}, "values": {"conductivity_W_per_m_K": 0.86, "conductivity_by_axis_W_per_m_K": {"a": 1.1, "b": 1.1, "c": 0.38}, "isotopically_pure_conductivity_W_per_m_K": 0.86, "conductivity_in_100_nm_grains_W_per_m_K": 0.62, "conductivity_by_axis_within_one_100_nm_grain_W_per_m_K": {"a": 0.81, "b": 0.81, "c": 0.24}, "frequency_below_which_heat_is_carried_in_100_nm_grains_cm-1": {"50%": 27, "90%": 89}, "percent_of_heat_by_the_lowest_three_branches_in_100_nm_grains": 76, "lattice_thermal_diffusivity_mm2_per_s": 0.74, "isochoric_heat_capacity_MJ_per_m3_K": 1.16, "heat_carriers": {"median_free_path_nm": 29, "median_speed_km_per_s": 1.4, "median_lifetime_ps": 17, "percent_of_heat_capacity_that_carries_half_the_heat": 0.68}, "heat_carriers_along_the_best_direction": {"median_speed_km_per_s": 1.1, "median_lifetime_ps": 15, "percent_of_heat_capacity_that_carries_half_the_heat": 0.61}, "heat_carriers_along_the_worst_direction": {"median_speed_km_per_s": 0.89, "median_lifetime_ps": 52, "percent_of_heat_capacity_that_carries_half_the_heat": 0.09}, "frequency_below_which_heat_is_carried_cm-1": {"50%": 21, "90%": 76}, "percent_of_heat_by_frequency_cm-1": {"0 to 20": 48, "20 to 40": 32, "40 to 60": 8, "60 to 80": 4, "80 to 100": 3, "100 to 120": 3, "over 120": 3}, "percent_of_heat_by_branch": {"1": 23, "2": 26, "3": 35, "4": 2, "5": 2, "6": 2, "7 to 15": 11}, "modes_that_carry_the_most_heat": [{"branch": 3, "at": "q = (1/17, 0, 0)", "equivalent_wavevectors": 6, "frequency_cm-1": 14, "speed_km_per_s": 2.6, "lifetime_ps": 74, "percent_of_heat": 7.5}, {"branch": 2, "at": "q = (1/17, 0, 0)", "equivalent_wavevectors": 6, "frequency_cm-1": 8, "speed_km_per_s": 1.5, "lifetime_ps": 140, "percent_of_heat": 4.6}, {"branch": 3, "at": "q = (0, 1/17, 1/3)", "equivalent_wavevectors": 6, "frequency_cm-1": 15, "speed_km_per_s": 2.4, "lifetime_ps": 60, "percent_of_heat": 4.0}, {"branch": 3, "at": "q = (1/17, 0, 1/3)", "equivalent_wavevectors": 6, "frequency_cm-1": 16, "speed_km_per_s": 2.5, "lifetime_ps": 38, "percent_of_heat": 2.8}, {"branch": 2, "at": "q = (1/17, 0, 1/3)", "equivalent_wavevectors": 6, "frequency_cm-1": 9, "speed_km_per_s": 1.3, "lifetime_ps": 120, "percent_of_heat": 2.4}, {"branch": 3, "at": "q = (0, 0, 1/3)", "equivalent_wavevectors": 2, "frequency_cm-1": 7, "speed_km_per_s": 2.1, "lifetime_ps": 160, "percent_of_heat": 2.2}, {"branch": 3, "at": "q = (1/17, 1/17, 1/3)", "equivalent_wavevectors": 12, "frequency_cm-1": 24, "speed_km_per_s": 2.2, "lifetime_ps": 19, "percent_of_heat": 1.7}, {"branch": 1, "at": "q = (1/17, 0, 1/3)", "equivalent_wavevectors": 6, "frequency_cm-1": 8, "speed_km_per_s": 1.3, "lifetime_ps": 72, "percent_of_heat": 1.5}], "heat_capacity_weighted_anharmonic_linewidth_percent_of_frequency": 6.3, "cubic_forces_at_classical_thermal_displacements_percent_of_harmonic": 29, "four_phonon_percent_of_heat_carrying_phonons_scattering": 14, "tunnelling_percent_of_conductivity": 10}, "ground_state": {"method": "r²SCAN+rVV10", "program": "dft", "energy_above_hull_meV_per_atom": 10, "magnetic_order": "none"}, "notes_on_the_results": {"notes": ["The conductivity would be 17% higher without four-phonon scattering, and 2% lower in the relaxation-time approximation.", "Our own correction for the longest sound waves, which phono3py's mesh samples poorly, gives 12% of the conductivity.", "Tunnelling isn't calculated again for the mean values without four-phonon scattering, with one isotope of each element and in grains, but is held at 0.09 W/(m K).", "By the fitted force constants, the lowest optical mode at Γ is 33 cm⁻¹, moving the atoms mostly perpendicular to c, with 76% of its kinetic energy on Bi (39% on Bi1 and 37% on Bi2) and 24% on Te (12% on Te2 and 12% on Te1); and the lowest mode of the waves that double the cell, at q = (0, 0, 3/2), is 14 cm⁻¹, moving the atoms mostly perpendicular to c, with 56% of its kinetic energy on Bi (31% on Bi1 and 25% on Bi2) and 44% on Te (15% on Te1 and 15% on Te3). Under 40 cm⁻¹ the fit can be off by tens of cm⁻¹, and can hide a weak instability.", "At 600 K its phonons are strongly damped. Heat then also shifts their frequencies, which is left out, and can change the value by a third or more.", "A separate calculation of its harmonic spectrum, by frozen waves, found no imaginary mode at its own wavevectors.", "The remaining notes are on the crystal's structure and ground state.", "The crystal lies 10 meV per atom above another structure of this formula, a measured one (COD 9012064) in space group R-3m."]}, "run_times": {"this_property": ["Drawing of randomly displaced supercells: 1 s on 4 vCPUs (Intel Xeon).", "r²SCAN+rVV10 single point, 88 runs: from 9 s (30 atoms, 2×2×2 k-mesh) to 35 s (25 atoms, 12 k-points) on 16 vCPUs, summing to 22 min.", "r²SCAN+rVV10 single point, 82 runs: from 17 s (20 atoms, 2×2×2 k-mesh) to 48 s (25 atoms, 8 k-points) on 4 vCPUs (AMD EPYC), summing to 43 min.", "r²SCAN DFPT permittivity and Born charges with their ground state (5 atoms, 338 k-points, further k-points of its own for the field's response): 47 s on 16 vCPUs (AMD EPYC).", "phono3py and FourPhonon, phonon Boltzmann transport with three-phonon scattering and randomly sampled four-phonon processes, after a fit of force constants to given forces (5 atoms, 2,601 three-phonon q-points): 4.3 min on 16 vCPUs (AMD EPYC).", "Together these used 10 vCPU-hours."]}}